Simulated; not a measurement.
{"formula": "ZrTi2In5", "space_group": "I4/mmm", "property": "relaxed structure and formation energy", "method": {"name": "r²SCAN", "program": "dft", "known_error": "On alloys and other crystals with few anions or none in our tests, it missed measured formation enthalpies by 0.05 eV per atom and volumes by 1.5% on average. Its competing phases and elements may have used one too. Put on one zero, their energies agreed within 0.13 meV per atom in nine of ten, but about one magnetic run in fifty ended in another state."}, "notes": ["A learned potential took the relaxation's first steps, and DFT finished it. No distortion of lower symmetry was looked for, except any that an order of spins or orbitals brings, so the crystal may be unstable against one.", "The hull is built from a list of measured and predicted phases of these elements, in the same method. Most of those were relaxed by a learned potential and then loosely by DFT, which in a few left the potential's cell as it was.", "In our tests the cohesive energies of 22 transition metals missed by 0.4 eV per atom on average, and a compound carries its elements' errors in proportion.", "The states at the Fermi level are averaged over about 0.1 eV.", "A label such as In1 counts that element's sites, in the structure's order.", "The formation energy is relative to ω-Zr (lower in r²SCAN than its usual form), ω-Ti (lower in r²SCAN than its usual form) and tetragonal In.", "Our list of phases has no other structure of this formula, so none was compared."], "caution": "Some of these results are doubtful; see the notes after them.", "values": {"formation_energy_eV_per_atom": -0.301, "energy_above_hull_meV_per_atom": 10, "cohesive_energy_eV_per_atom": 3.68, "band_gap_eV": 0.0, "states_at_fermi_level_per_eV_per_atom": 0.45, "unenhanced_sommerfeld_coefficient_mJ_per_K2_per_mol_of_atoms": 1.06, "density_g_per_cm3": 7.67, "volume_Å3_per_atom": 20.58, "magnetic_order": "antiferromagnetic", "kind_of_order_is_decided_in_this_method": false, "net_moment_μB_per_formula_unit": 0.0, "dimensions_of_bonding": 3, "is_polar": false, "nearest_neighbours_Å": {"Ti–In": 2.92, "Zr–In": 3.03}, "neighbours": {"Zr": "12 In (4 at 3.03 and 8 at 3.22 Å) [cuboctahedron]", "Ti": "8 In (4 at 2.92 and 4 at 3.05 Å) and 4 Ti at 3.04 Å [cuboctahedron]", "In1": "4 Zr at 3.03 Å and 8 In at 3.22 Å [cuboctahedron]", "In2": "4 Ti (2 at 2.92 and 2 at 3.05 Å), 6 In (4 at 3.03 and 2 at 3.22 Å) and 2 Zr at 3.22 Å [cuboctahedron]"}, "lowest_mixture_of_other_formulas": [{"formula": "ZrIn2", "space_group": "I4_1/amd", "share_of_atoms": 0.375, "formation_energy_eV_per_atom": -0.4, "structure_is_from": "the Materials Project"}, {"formula": "TiIn", "space_group": "P4/mmm", "share_of_atoms": 0.333, "formation_energy_eV_per_atom": -0.263, "structure_is_from": "the Materials Project"}, {"formula": "Ti2In5", "space_group": "P4/mbm", "share_of_atoms": 0.292, "formation_energy_eV_per_atom": -0.251, "structure_is_from": "the Materials Project"}], "energy_above_that_mixture_meV_per_atom": 10}, "structure": {"cell": {"a": 4.286, "c": 17.932}, "sites": [["Zr", "2a", 0, 0, 0], ["Ti", "4e", 0, 0, 0.2446], ["In", "2b", 0, 0, 0.5], ["In", "8g", 0, 0.5, 0.1343]], "relaxed_in": "r²SCAN", "before_relaxation": {"source": "a calculated one from the Alexandria database", "space_group": "I4/mmm", "cell": {"a": 4.318, "c": 17.941}, "sites": [["Zr", "2a", 0, 0, 0], ["Ti", "4e", 0, 0, 0.2444], ["In", "2b", 0, 0, 0.5], ["In", "8g", 0, 0.5, 0.1345]]}}, "notes_on_the_results": {"notes": ["The relaxed crystal is itself among the listed phases, one from Alexandria.", "The magnetic order is undecided, since the lowest states are too close to rank with confidence. Only some starts reach its moments, and DFT often gives such a metal moments that the real one lacks, so this one's may not be real."]}, "run_times": {"relaxation_and_ground_state": ["The learned potential PET-MAD, first guess at the structure, which DFT may not use (8 atoms): 13 s on 4 vCPUs (Intel Xeon).", "r²SCAN single point, 16 runs: from 5 s (8 atoms, 243 k-points, light settings) to 71 s (16 atoms, 100 k-points, spin-polarised, light settings) on 4 vCPUs, summing to 6.6 min.", "r²SCAN single point, 4 runs (16 atoms, spin-polarised): from 24 s (288 k-points) to 34 s (100 k-points, light settings) on 16 vCPUs, summing to 2.0 min.", "r²SCAN relaxation, 4 runs (8 atoms): from 8 s (243 k-points, spin-polarised, 2 steps) to 33 s (243 k-points, spin-polarised, 6 steps) on 4 vCPUs, summing to 86 s.", "r²SCAN relaxation (8 atoms, 243 k-points, spin-polarised, 6 steps): 8 s on 16 vCPUs (AMD EPYC).", "r²SCAN single point with band energies (16 atoms, 288 k-points, bands at 100 k-points, spin-polarised): 36 s on 16 vCPUs (AMD EPYC).", "Together these used 76 vCPU-minutes."]}}